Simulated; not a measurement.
{"formula": "Ba2SeS", "space_group": "R-3m", "property": "point defect", "of": {"defect": "Se vacancy"}, "method": {"name": "DD-RSH-CAM supercell at one k-point, with the atoms held where r²SCAN+rVV10 left them after a search in PBEsol, and corrected for its size", "program": "VASP 6.6.1, with our DFT code for the band gap and the permittivities, and pydefect 0.10.1 for the correction", "known_error": "Seven anion vacancies' levels were 0.2 eV from measured ones on average."}, "notes": ["Charges from +2 to 0 were calculated, in a supercell of 48 atoms whose images lie 12.2 Å apart. There, at one mean-value k-point, away from Γ, VASP relaxed five defect structures with PBEsol, and then, with r²SCAN+rVV10, the best at each charge that the defect held. A relaxation stops, often at its first step in the second functional, once it is predicted to gain under 4 meV more in the first or 8 meV in the second, and that gain is counted. One that runs out of steps may have up to 50 meV left. The size correction (after Kumagai and Oba) uses a static permittivity of 12.3 to 12.4 by axis.", "The remaining notes are on the crystal's structure and ground state.", "The gap in r²SCAN+rVV10 is typically 20 to 30% too narrow, by our tests."], "caution": "Some of these results are doubtful; see the notes after them.", "structure": {"cell": {"a": 4.595, "c": 22.526}, "sites": [["Ba", "6c", 0, 0, 0.2473], ["Se", "3a", 0, 0, 0], ["S", "3b", 0, 0, 0.5]], "relaxed_in": "r²SCAN+rVV10", "starting_structure": "a calculated one from the Alexandria database"}, "values": {"host_band_gap_eV": 3.59, "stable_charges": [2, 1, 0], "further_charges_may_be_stable": true, "transition_levels": [{"charges": "+2/+1", "above_valence_band_eV": 2.26, "below_conduction_band_eV": 1.33}, {"charges": "+1/0", "above_valence_band_eV": 3.35, "below_conduction_band_eV": 0.24}]}, "ground_state": {"method": "r²SCAN+rVV10", "program": "our DFT code", "energy_above_hull_meV_per_atom": 4, "magnetic_order": "none"}, "notes_on_the_results": {"notes": ["VASP then ran DD-RSH-CAM on three of the defect's structures and on the perfect cell, with the atoms held. Those are the states that were stable in r²SCAN or might become so, and the hybrid hasn't tested any other charge. The valence-band top is the perfect cell's highest level, moved by r²SCAN's step from its k-point to the true top, and the gap of 3.6 eV is DD-RSH-CAM's by our DFT code. DD-RSH-CAM's share of exact exchange falls from 100% at short range to 22% at long range, which is the inverse of the crystal's electronic permittivity, and is half way between at 0.4 Å.", "As the Fermi level rises through the gap, the defect's charge goes from +2 to +1, then 0. (+2/+1) lies 2.26 eV above the valence-band top and 1.33 eV below the conduction-band bottom. (+1/0) lies 3.35 eV above the valence-band top and 0.24 eV below the conduction-band bottom. No negative state was found to be stable in the gap.", "Counting from the valence-band top, the study from r²SCAN+rVV10's energies, in HSE06's gap of 2.9 eV, has (+2/+1) at 1.65 eV; (+1/0) at 2.87 eV. That puts (+2/+1) 1.25 eV and (+1/0) 0.03 eV below HSE06's conduction-band bottom.", "At a charge of +2, its 6 nearest Ba (at first 3.29 Å away) move about 0.2 Å outwards. At a charge of +1, with one unpaired electron and 76% of the atoms' spin on six Ba, its 6 nearest Ba (at first 3.29 Å away) move about 0.05 Å outwards. At a charge of 0, its 6 nearest Ba (at first 3.29 Å away) move about 0.05 Å inwards.", "No run was made at a negative charge, since the search stops where PBEsol shows no level of the defect's own for more electrons, so such a state isn't ruled out."]}, "run_times": {"this_property": ["Our DFT code, r²SCAN DFPT permittivity and Born charges with their ground state (4 atoms, 108 k-points, further k-points of its own for the field's response): 26 s on 4 vCPUs (AMD EPYC).", "Our DFT code, RPA@r²SCAN dielectric matrix at one q-point with its ground state (4 atoms, 4 k-points, 1,232 empty bands, 150 eV screening cutoff): 16 s on 16 vCPUs (Intel Xeon).", "Our DFT code, DD-RSH-CAM single point (4 atoms, 64 k-points): 12 s on 16 vCPUs (AMD EPYC).", "Our DFT code, r²SCAN single point, 2 runs (4 atoms): 4 s (64 k-points) and 5 s (256 k-points) on 4 vCPUs (AMD EPYC).", "Our DFT code, r²SCAN single point with band energies, 2 runs (4 atoms, 64 k-points): 5 s (bands at 9 k-points) and 6 s (bands at 48 k-points) on 4 vCPUs (AMD EPYC).", "Our DFT code, HSE06 single point (4 atoms, 64 k-points): 10 s on 16 vCPUs (Intel Xeon).", "Our DFT code, r²SCAN single point with band energies (4 atoms, 196 k-points, bands at 4 k-points): 10 s on 4 vCPUs (Intel Xeon).", "Our DFT code, r²SCAN DFPT Γ-point phonons, permittivity and Born charges with their ground state (4 atoms, 108 k-points, further k-points of its own for the field's response): 57 s on 4 vCPUs (Intel Xeon).", "pydefect, finite-size charge corrections, 7 runs: 2 s each on 4 vCPUs, summing to 14 s.", "Its runs, timed or not, include those on the perfect crystal, and the semilocal search for the defect's structures."]}}